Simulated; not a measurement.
{"formula": "Ta14AuS2", "space_group": "R-3", "property": "plasma frequency and Fermi velocity", "method": {"name": "r²SCAN", "program": "The DFT code and BoltzTraP2 26.3.1", "known_error": "In our tests on 28 metals, its plasma frequencies missed the measured ones by 13% in the median and were mostly too high, most of all in the magnets Fe and FeSn, at 1.7 and 2.6 times the measured."}, "notes": ["BoltzTraP2 interpolated the bands from 2613 irreducible k-points. The sums over the Fermi surface are at 300 K, without spin–orbit coupling. The plasma frequency is Drude's, unscreened. All electrons are taken to have one mean free path λ, which isn't calculated. Correlations that make electrons heavier are left out."], "structure": {"cell": {"a": 7.437, "c": 18.39}, "sites": [["Ta", "6c", 0, 0, 0.4198], ["Ta", "18f", 0.0057, 0.2598, 0.7046], ["Ta", "18f", 0.0337, 0.7639, 0.1249], ["Au", "3a", 0, 0, 0], ["S", "6c", 0, 0, 0.2111]], "relaxed_in": "r²SCAN", "starting_structure": "a calculated one from the Materials Cloud three-dimensional crystals database, as copied in the data set Massive Atomic Diversity"}, "values": {"plasma_frequency_eV": 2.03, "rms_fermi_velocity_1e5_m_per_s": 1.97, "resistivity_times_mean_free_path_1e-16_ohm_m2": 25.5, "lowest_plasma_frequency_eV": 1.93, "highest_plasma_frequency_eV": 2.08, "resistivity_times_mean_free_path_along_best_axis_1e-16_ohm_m2": 24.7, "resistivity_times_mean_free_path_along_worst_axis_1e-16_ohm_m2": 27.2}, "ground_state": {"method": "r²SCAN", "program": "dft", "energy_above_hull_meV_per_atom": 3, "magnetic_order": "none"}, "notes_on_the_results": {"notes": ["The plasma frequency is 2.08 eV in the ab plane and 1.93 along c, with a root mean square of 2.03.", "The resistivity times λ is 24.7 × 10⁻¹⁶ Ω m² in the ab plane and 27.2 along c, with a harmonic mean of 25.5."]}, "run_times": {"this_property": ["r²SCAN single point with band energies, 11 runs (17 atoms, 162 k-points): from 11 s (bands at 56 k-points) to 79 s (bands at 871 k-points) on 16 vCPUs (AMD EPYC), summing to 7.5 min.", "BoltzTraP2, band interpolation and Boltzmann transport, 5 runs (17 atoms): from 4 s (7 bands, 56 irreducible k-points) to 43 s (8 bands, 2,613 irreducible k-points) on 4 vCPUs (AMD EPYC), summing to 63 s.", "Together these used 2.1 vCPU-hours."]}}